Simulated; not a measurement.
{"formula": "PbVO(PO4)", "space_group": "P-1", "property": "magnetic ordering temperature, exchange couplings and magnons", "method": {"name": "r²SCAN+U (U = 1 eV on V) fit to collinear orders' energies, with a classical Monte Carlo", "program": "The DFT code and UppASD 6.0.2", "known_error": "On oxides and fluorides with a U it was mostly too low, and came within a quarter of the measured ordering temperature for 7 of 9 in our first test but only 1 of 11 in a second, where it gave 0.1 to 2 times the measured one, and it was far too high for a ferromagnetic iodide."}, "notes": ["These values belong to the calculated collinear order, which may well not be the real one, and another order would have others.", "The couplings are from the energies of collinear orders, with the relaxed crystal held. 24 runs were made, in cells of up to 32 atoms. The k-meshes have 24 to 48 points.", "The model leaves out anisotropy, which can hold a collinear order against a small gain.", "The Curie–Weiss temperature is much rougher than an ordering temperature, and can have the wrong sign where couplings compete.", "A coupling's neighbours are the number of such pairs that an atom of its first site has, on average.", "With the same couplings, quantum spins S would have mean-field and Curie–Weiss temperatures (S + 1)/S times as large as these classical ones.", "With a U the couplings and magnons may still be too strong. Classical spins order too low, which can hide that in the temperature.", "The values leave out spin–orbit coupling.", "The remaining notes are on the crystal's structure and ground state.", "In our tests on oxides, the gap in r²SCAN with a U missed measured ones by 0.5 eV on average, and was about as often too wide as too narrow.", "r²SCAN+U can choose the wrong magnetic order, or give one to a crystal that really has none."], "caution": "Some of these results are doubtful; see the notes after them.", "structure": {"cell": {"a": 5.333, "b": 6.626, "c": 6.904, "alpha": 114.02, "beta": 107.24, "gamma": 95.27}, "sites": [["Pb", "2i", 0.0966, 0.2901, 0.0452], ["V", "2i", 0.3415, 0.8653, 0.7423], ["P", "2i", 0.3185, 0.3078, 0.6042], ["O", "2i", 0.0663, 0.2557, 0.3935], ["O", "2i", 0.267, 0.161, 0.7188], ["O", "2i", 0.2852, 0.9996, 0.0413], ["O", "2i", 0.3811, 0.5625, 0.7749], ["O", "2i", 0.4363, 0.7383, 0.4669]], "relaxed_in": "r²SCAN+U (U = 1 eV on V)", "starting_structure": "a calculated one from the Open Quantum Materials Database"}, "values": {"neel_temperature_K": null, "mean_field_temperature_K": null, "curie_weiss_temperature_K": -18, "model_keeps_the_order": false, "magnon_bandwidth_meV": null, "mean_spins_with_what_they_induce_μB": {"V": 2.0}, "chief_couplings": [{"pair": "V–V", "distance_Å": 3.07, "neighbours": 1, "spins": "opposed", "J_meV": -5.28}, {"pair": "V–V", "distance_Å": 4.92, "neighbours": 1, "spins": "opposed", "J_meV": 0.36}, {"pair": "V–V", "distance_Å": 4.99, "neighbours": 1, "spins": "opposed", "J_meV": 0.2}, {"pair": "V–V", "distance_Å": 5.33, "neighbours": 2, "spins": "parallel", "J_meV": 0.21}, {"pair": "V–V", "distance_Å": 5.4, "neighbours": 1, "spins": "opposed", "J_meV": -0.44}]}, "ground_state": {"method": "r²SCAN+U", "program": "dft", "energy_above_hull_meV_per_atom": 4, "magnetic_order": "antiferromagnetic"}, "notes_on_the_results": {"notes": ["They are fitted to E = −Σ J e·e over pairs of unit vectors, so a positive J favours parallel spins. There are 7 couplings, out to 5.7 Å, which take in those of longer bonds. Of the couplings, 2 are too small to tell from none, and taken as none. The fit misses the energies by 0.11 meV per spin, where those energies span 6.5 meV per spin. So large a misfit could hide weak couplings that matter, so the results are rough.", "All of one atom's couplings add up to: V +5.57 meV. In such a sum each counts as positive where it favours this order. In the model, parallel spins lie 5.2 meV per spin above this order, with the structure held.", "Cooled in UppASD, the model ends in a spiral or canted state, 0.26 meV per spin below this order. That gain is 8.6% of the cooled state's energy. In that state the V–V pairs at 4.92 Å that are opposed in this order have a mean cosine of +0.31, and the V–V pairs at 4.99 Å that are opposed in this order have a mean cosine of +1.00.", "In a classical Monte Carlo (UppASD) the cooled state orders at 3.3 K, against 24 K in mean field. Since that state isn't the collinear order that was calculated, neither of its temperatures is given as a value."]}, "run_times": {"this_property": ["r²SCAN+U single point, 24 runs (spin-polarised): from 13 s (16 atoms, 48 k-points) to 36 s (32 atoms, 36 k-points) on 16 vCPUs, summing to 8.8 min.", "UppASD, classical Heisenberg Monte Carlo temperature scan with the model's ground state (2 spins and 6 couplings per cell, supercells of some thousands of spins): 23 s on 16 vCPUs (AMD EPYC).", "Together these used 2.5 vCPU-hours."]}}